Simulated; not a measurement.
{"formula": "HfFeIrSn", "space_group": "F-43m", "property": "optical response and colour of a metal", "method": {"name": "r²SCAN", "program": "dft", "known_error": "In our tests on 21 metals, its reflectance near 633 nm missed the measured one by 4 percentage points in the median, but by 19 to 28 in copper, TiN and AuAl₂, and in an earlier test by 38 in VN."}, "notes": ["The spectrum is that of independent particles, without local fields or spin–orbit coupling. The free electrons' damping isn't calculated, but taken as 0.1 eV. The transitions between bands are smeared by 0.1 eV, and their lifetimes, which would smooth peaks and dips, are left out.", "A reflectance is a flat surface's at normal incidence, and the colour is that of its mirror reflection in daylight. They and ε are means over polarisations. The film is free-standing and has that mean ε, and the sunlight is AM1.5G. The sphere is far smaller than the wavelength, and a value for a range is a mean over photon energy. The dip is the lowest clear local minimum from 390 to 750 nm, and its place is only rough.", "These are the figures of the magnetic order that is given, and can change much with that order. The plasma energy and colour can be far off if the moments are false. Its magnetic order, with its orbitals, has less symmetry than the structure, and so adds to any difference between polarisations. Domains, or warmth, would average that part out.", "The lowest plasmon is taken as the first energy at which ε₁ rises through zero with an ε₂ under 2, or under 5 if that zero is sharp. The strongest peak of energy loss can lie far higher. Over 8 eV ε₁ often grazes zero, so the plasmon can be many eV wide, and another zero could have counted. Its energy hasn't been tested against measurement.", "The remaining notes are on the crystal's structure and ground state.", "r²SCAN puts the magnetic metals Cr, Fe and Co too low in energy beside many of their compounds, so one that has been made can seem unstable, most of all where that element is among its competing phases.", "r²SCAN can give a metal moments that are too large, or that the real one lacks, and can choose the wrong order."], "caution": "The crystal's structure or ground state is in some doubt; see the notes after the results.", "values": {"unscreened_plasma_energy_of_free_electrons_eV": 3.02, "polarisation_of_plasmon_and_onset": "in the direction in which the crystal conducts best", "lowest_plasmon_eV": 19.56, "interband_onset_eV": null, "reflectance_percent": {"450 nm": 44, "550 nm": 39, "633 nm": 41, "650 nm": 42}, "permittivity_at_633_nm": {"ε1": 8.2, "ε2": 13}, "dip_in_reflectance": {"wavelength_nm": 570, "reflectance_percent": 39}, "interband_ε2": {"0.5 eV": 48, "0.75 eV": 26, "1 eV": 19, "1.25 eV": 17, "1.5 eV": 18, "2 eV": 13, "3 eV": 19, "5 eV": 12}, "colour_CIELAB": {"L*": 69, "a*": 2, "b*": -4, "C*": 4}, "sunlight_absorbed_by_an_opaque_piece_percent": 53, "daylight_through_a_10_nm_film_percent": 33, "width_of_hyperbolic_range_eV": null, "absorption_of_a_small_sphere_in_water_um2_per_um3": {"400 to 700 nm": 8.7, "700 to 1350 nm": 5.8}, "mean_interband_ε2_from_800_to_2500_nm": 24}, "structure": {"cell": {"a": 6.401}, "sites": [["Hf", "4a", 0, 0, 0], ["Fe", "4c", 0.25, 0.25, 0.25], ["Ir", "4d", 0.75, 0.75, 0.75], ["Sn", "4b", 0.5, 0.5, 0.5]], "relaxed_in": "r²SCAN", "starting_structure": "a calculated one from the Open Quantum Materials Database"}, "ground_state": {"method": "r²SCAN", "program": "dft", "energy_above_hull_meV_per_atom": 135, "magnetic_order": "antiferromagnetic"}, "notes_on_the_results": {"notes": ["The free electrons' plasma energy is 3.02 eV (3.2 along a, 3.2 along b and 2.7 along c). The plasmon is given for light polarised in the direction in which the crystal conducts best. That polarisation's ε₁ first rises through zero at 0.85 eV, but with an ε₂ of 21 that is too damped to count as a plasmon. The lowest zero that is sharp, or has little loss, is the plasmon at 19.56 eV.", "Up to 8 eV, the mean ε₂ of the transitions between bands has local peaks of 48 at 0.5 eV and 20 at 3.2 eV. For light polarised in the direction in which the crystal conducts best, the ε₂ of the transitions between bands is already over 1 at 0.3 eV, the lowest energy that is looked at, so no onset is given. A clear window, in which it stays under 1 just above the plasmon, is looked for only where the plasmon lies under 5 eV.", "At 633 nm, depending on the polarisation, the reflectance runs from 39 to 42%, a contrast of 2 points by the unrounded values.", "Between 0.5 and 5 eV, a small sphere of it in water absorbs with its most prominent peak at 2.03 eV, where its cross-section for each volume is 9.1 μm² per μm³ and ε is 7.8 + 11i for the polarisation that absorbs most. By 5 eV that cross-section has risen further, to 38. The sphere's plasmon needs ε₁ near −3.5 and a small ε₂.", "From 0.31 eV to 0.57 eV, ε₁ is negative for one polarisation and positive for another, and that is the widest of several such stretches. But to count as hyperbolic it has to be larger in size than ε₂ in both, and no such range is 0.05 eV wide. Within that stretch it comes nearest at 0.42 eV, where ε is −14 + 54i along a and 15 + 64i along c.", "The order of its spins splits polarisations that the structure makes alike, so its contrast between polarisations and any hyperbolic range may owe something to that order, and aren't given as values.", "The remaining notes are on the crystal's structure and ground state.", "In its magnetic order, a distortion strains the crystal by up to 0.5%, which is averaged out in the structure that is given."]}, "run_times": {"this_property": ["r²SCAN single point with independent-particle optics (8 atoms, 640 k-points, 320-point k-mesh for the optics, 144 bands, k·p interpolation between the k-points, spin-polarised): 6.1 min on 4 vCPUs (Intel Xeon)."]}}